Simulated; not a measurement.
{"formula": "Na2AgF6", "space_group": "P2_1/c", "property": "relaxed structure and formation energy", "method": {"name": "r²SCAN", "program": "dft", "known_error": "On oxides and halides in our tests, it missed measured formation enthalpies by 0.07 eV per atom and volumes by 1% on average. Its competing phases and elements may have used any of our builds. Put on one zero, their energies agreed within 0.13 meV per atom in nine of ten, but about one magnetic run in fifty ended in another state."}, "notes": ["A learned potential took the relaxation's first steps, and DFT finished it. No distortion of lower symmetry was looked for, except any that an order of spins or orbitals brings, so the crystal may be unstable against one.", "The hull is built from a list of measured and predicted phases of these elements, in the same method. Most of those were relaxed by a learned potential and then loosely by DFT, which in a few left the potential's cell as it was.", "In our tests the cohesive energies of 22 transition metals missed by 0.4 eV per atom on average, and a compound carries its elements' errors in proportion.", "A label such as F1 counts that element's sites, in the structure's order.", "The formation energy is relative to bcc Na, fcc Ag and F₂ molecules.", "Its gap is called direct or indirect in the zone of the magnetic cell, which is twice as large as the crystal's primitive cell and folds its bands.", "r²SCAN can choose the wrong magnetic order, or give one to a crystal that really has none."], "caution": "Some of these results are doubtful; see the notes after them.", "values": {"formation_energy_eV_per_atom": -1.92, "energy_above_hull_meV_per_atom": 4, "cohesive_energy_eV_per_atom": 3.06, "band_gap_eV": 0.86, "gap_is_direct": true, "least_direct_gap_eV": 0.86, "density_g_per_cm3": 3.51, "volume_Å3_per_atom": 14.08, "magnetic_order": "antiferromagnetic", "kind_of_order_is_decided_in_this_method": false, "net_moment_μB_per_formula_unit": 0.0, "dimensions_of_bonding": 3, "is_polar": false, "nearest_neighbours_Å": {"Ag–F": 1.91, "Na–F": 2.32}, "neighbours": {"Na": "7 F at 2.32 to 2.45 Å", "Ag": "6 F (2 at 1.91, 2 at 1.94 and 2 at 2.09 Å) [AgF₆ octahedron, angles 84 to 96°]", "F1": "1 Ag at 1.91 Å and 2 Na at 2.36 and 2.38 Å", "F2": "1 Ag at 1.94 Å and 2 Na at 2.35 and 2.40 Å", "F3": "1 Ag at 2.09 Å and 3 Na (1 at 2.32, 1 at 2.41 and 1 at 2.45 Å)"}, "shortest_distances_of_other_pairs_Å": {"Na–Ag": 3.29, "Na–Na": 3.56}, "lowest_mixture_of_other_formulas": [{"formula": "NaAgF6", "space_group": "R-3", "share_of_atoms": 0.444, "formation_energy_eV_per_atom": -1.436, "structure_is_from": "Alexandria"}, {"formula": "NaAgF4", "space_group": "I4/mcm", "share_of_atoms": 0.333, "formation_energy_eV_per_atom": -1.89, "structure_is_from": "the Materials Project"}, {"formula": "NaF", "space_group": "Fm-3m", "share_of_atoms": 0.222, "formation_energy_eV_per_atom": -2.951, "structure_is_from": "the Materials Project"}], "energy_above_that_mixture_meV_per_atom": 4}, "structure": {"cell": {"a": 5.716, "b": 5.689, "c": 8.85, "beta": 118.27}, "sites": [["Na", "4e", 0.3311, 0.0879, 0.7806], ["Ag", "2a", 0, 0, 0], ["F", "4e", 0.0505, 0.0828, 0.2226], ["F", "4e", 0.237, 0.7333, 0.0937], ["F", "4e", 0.3469, 0.1861, 0.0549]], "relaxed_in": "r²SCAN", "before_relaxation": {"source": "a calculated one from the Alexandria database", "space_group": "P2_1/c", "cell": {"a": 5.86, "b": 5.809, "c": 9.113, "beta": 118.7}, "sites": [["Na", "4e", 0.3294, 0.0871, 0.7813], ["Ag", "2a", 0, 0, 0], ["F", "4e", 0.0507, 0.0834, 0.2214], ["F", "4e", 0.2399, 0.7339, 0.0949], ["F", "4e", 0.3469, 0.187, 0.056]]}}, "notes_on_the_results": {"notes": ["The lowest orders that were compared lie within 1 meV per magnetic atom of each other, so in this method the crystal would order only below about 10 K, if at all, unless other pairs of spins couple more strongly.", "Through its 7 F, Na shares edges with 3 Na and 3 Ag, and corners with 4 Na and 1 Ag. Through its 6 F, Ag shares edges with 6 Na, and corners with 2 Na.", "Learned potentials relaxed some other structures of this formula and put them higher, and DFT didn't calculate them, so one may still be lower.", "The magnetic order is undecided, since the lowest states are too close to rank with confidence.", "The gap depends on the order: in r²SCAN and on the same k-points, another state, with a net moment of 1.0 μB per formula unit, has a gap that is 0.08 eV narrower.", "Without a U, the gap in r²SCAN of a compound with moments on an open d shell can be several times too narrow."]}, "run_times": {"relaxation_and_ground_state": ["The learned potential PET-MAD, first guess at the structure, which DFT may not use (18 atoms): 18 s on 4 vCPUs (Intel Xeon).", "r²SCAN single point, 3 runs (18 atoms): from 12 s (54 k-points, light settings) to 37 s (36 k-points, spin-polarised) on 4 vCPUs (Intel Xeon), summing to 69 s.", "r²SCAN single point, 15 runs (spin-polarised): from 8 s (18 atoms, 64 k-points, light settings) to 49 s (36 atoms, 96 k-points) on 16 vCPUs, summing to 4.7 min.", "r²SCAN relaxation (18 atoms, 72 k-points, spin-polarised, 7 steps): 14 s on 16 vCPUs (AMD EPYC).", "r²SCAN single point with band energies, 2 runs (36 atoms, 96 k-points, spin-polarised): 99 s (bands at 46 k-points) and 1.9 min (bands at 170 k-points) on 16 vCPUs (Intel Xeon).", "Together these used 2.3 vCPU-hours."]}}